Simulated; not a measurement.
{"formula": "PuRh2", "space_group": "Fd-3m", "property": "surface energy and work function", "of": {"face": "(1 1 0)", "termination": "half a plane of Rh, with PuRh at 1.32 Å, Rh at 2.65 Å, PuRh at 3.97 Å, Rh at 5.30 Å, PuRh at 6.63 Å, Rh at 7.97 Å and PuRh at 9.29 Å beneath it as cut"}, "method": {"name": "r²SCAN on a slab", "program": "dft", "known_error": "In our r²SCAN tests on four faces of Fe and Ni, work functions were 0.25 to 1.0 eV too low, and Fe's mean surface energy matched measurement; other magnets' are untested."}, "notes": ["The slab was started in the crystal's magnetic order, and no other was tried at the face.", "Its f electrons can settle in other orbitals than the crystal's, which isn't checked directly. In our tests that moved a metal's surface energy by about 0.1 J/m², and made an oxide's far too high.", "The surface stress is rough: in our test on one face of a metal, it went from 0.8 to 1.9 N/m with the mesh and the thickness.", "The moments are sizes, for each element's outermost atoms, however deep those lie. Each is within a sphere whose radius is about 0.4 of its atom's shortest bond, so a change in that bond at the face changes the value by that alone.", "The cut leaves half of one plane on each side, and a face that ends in a whole plane can have very different values.", "The slab is bare and stoichiometric. A learned potential (PET-OMat) chose its cut and starting positions, from which r²SCAN relaxed it. A reconstruction may have been missed, and no other thickness was tried.", "The values leave out spin–orbit coupling.", "The remaining notes are on the crystal's structure and ground state.", "A partly filled 5f shell has several states in r²SCAN, and a calculation can end in one that is up to 0.1 eV per atom above the lowest, with another gap and another ranking of the magnetic orders. In our tests, r²SCAN's volumes for metals with moments on plutonium ran from 6% too small to 10% too large.", "The ground state's moments on plutonium are the spins alone, without the orbital moments that spin–orbit coupling brings. The real moments on plutonium, and their order, may be quite different, and in many such metals they vanish.", "DFT can miss strong correlation in the 5f bands of plutonium, so the real states at the Fermi level may be quite different.", "r²SCAN can give a metal moments that are too large, or that the real one lacks, and can choose the wrong order."], "caution": "The crystal's structure or ground state is in some doubt; see the notes after the results.", "structure": {"origin_choice": 2, "cell": {"a": 7.519}, "sites": [["Pu", "8a", 0.125, 0.125, 0.125], ["Rh", "16d", 0.5, 0.5, 0.5]], "relaxed_in": "r²SCAN", "starting_structure": "a measured one from the Crystallography Open Database", "slab": {"atoms": 24, "thickness_A": 10.6, "surface_cell": {"a": 5.32, "b": 7.51, "gamma": 90.0}}}, "values": {"surface_energy_J_per_m2": 1.73, "work_function_eV": 3.76, "tensile_surface_stress_averaged_over_directions_N_per_m": 1.1, "outer_atoms_move_out_from_slab_middle_A": {"Rh": -0.35}, "moment_within_spheres_of_topmost_atoms_μB": {"Pu": 4.73}, "their_moment_within_spheres_in_the_crystal_μB": {"Pu": 4.91}}, "ground_state": {"method": "r²SCAN", "program": "dft", "energy_above_hull_meV_per_atom": 0, "magnetic_order": "ferromagnetic", "kind_of_order_is_decided_in_this_method": false}, "notes_on_the_results": {"notes": ["The cut breaks 35.0 Pu–Rh (3.10 to 3.15 Å), 15.0 Rh–Rh (2.64 to 2.67 Å) and 5.0 Pu–Pu (3.23 to 3.25 Å) bonds per nm², for the two new faces together.", "Another cut of this face gives 1.84 J/m², as the mean of its two sides.", "Another cut of this face gives 1.78 J/m².", "The remaining notes are on the crystal's structure and ground state.", "The magnetic order is undecided, since an order that lay near or below parallel spins in rougher runs has no final run on this structure.", "A distortion to a lower symmetry shifts atoms by up to 0.03 Å, which is averaged out in the structure that is given.", "Spin–orbit coupling takes the ground state's density of states at the Fermi level from 1.13 to 1.44 per eV per atom. So large a change may come from a sharp peak, and is then unreliable."]}, "run_times": {"this_property": ["The learned potential PET-OMat, first guess at the structure, which DFT may not use (24 atoms): 9 s on 4 vCPUs (AMD EPYC).", "The learned potential PET-OMat, screening and relaxations of candidate slabs, 3 runs (at most 96 atoms): from 1.9 min (1 face) to 8.2 min (5 faces) on 16 vCPUs (AMD EPYC), summing to 14 min.", "r²SCAN relaxation in a fixed cell, with its SCF unconverged, 4 runs (72 atoms, 16 k-points, spin-polarised, cell with vacuum): 91 min to 3.8 h each on 32 vCPUs (Intel Xeon), summing to 12 h.", "r²SCAN relaxation in a fixed cell, with its SCF unconverged, 7 runs (spin-polarised, cell with vacuum): from 12 min (24 atoms, 35 k-points) to 3.4 h (48 atoms, 28 k-points) on 16 vCPUs, summing to 14 h.", "r²SCAN relaxation in a fixed cell, out of memory, 5 runs (spin-polarised, cell with vacuum): from 6 s (48 atoms, 28 k-points) to 10 s (72 atoms, 16 k-points) on 32 vCPUs (Intel Xeon), summing to 39 s.", "r²SCAN relaxation in a fixed cell, 2 runs (24 atoms, 35 k-points, spin-polarised, cell with vacuum, 8 steps): 52 to 71 min each on 16 vCPUs (Intel Xeon).", "r²SCAN relaxation in a fixed cell (24 atoms, 35 k-points, spin-polarised, cell with vacuum, 8 steps): 1.7 h on 32 vCPUs (Intel Xeon).", "r²SCAN single point, 2 runs (24 atoms, spin-polarised): 36 min (88 k-points, cell with vacuum) and 2.3 h (616 k-points) on 16 vCPUs (Intel Xeon).", "r²SCAN single point, 2 runs (24 atoms, 88 k-points, spin-polarised, cell with vacuum): 55 to 63 min each on 32 vCPUs (Intel Xeon).", "r²SCAN single point, with its SCF unconverged, 3 runs (24 atoms, spin-polarised): from 31 min (88 k-points, cell with vacuum) to 70 min (616 k-points) on 16 vCPUs (Intel Xeon), summing to 2.4 h.", "r²SCAN single point, out of memory (24 atoms, 616 k-points, spin-polarised): 3 s on 32 vCPUs (Intel Xeon).", "Together these used 853 vCPU-hours.", "These runs were for 8 cuts of its faces together."]}}